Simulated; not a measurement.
{"formula": "KZr2Se6", "space_group": "Immm", "property": "Bader charges", "method": {"name": "r²SCAN+rVV10, with Bader's analysis of the density", "program": "our DFT code", "known_error": "In our tests on over 100 crystals, our DFT code's and VASP's mean charges of an element differed by 0.01 e in the median, and by about 0.3 e at most, in perchlorates, where our DFT code's match a calculation with all the electrons."}, "notes": ["Sites are numbered by element in the order of the structure's list, and are given only where an element's atoms differ by 0.05 e or more.", "A Bader charge is not an oxidation state: in a salt it's usually smaller, and in an alloy it also counts how the atoms share the space.", "Our own script averages the atoms' charges, and gives any maximum of the density on a bond between two like atoms of a non-metal or metalloid to those atoms.", "Electrons between the atoms, as in an electride, count as an atom's unless the density has a maximum there."], "values": {"mean_charges_e": {"K": 0.81, "Zr": 1.98, "Se": -0.8}, "charges_of_unlike_sites_e": {"Se1": -1.01, "Se2": -0.69}, "mean_basin_volumes_Å3": {"K": 21.2, "Zr": 13.2, "Se": 28.5}}, "structure": {"cell": {"a": 3.777, "b": 5.336, "c": 22.134}, "sites": [["K", "2a", 0, 0, 0], ["Zr", "4i", 0, 0, 0.1811], ["Se", "4j", 0.5, 0, 0.2704], ["Se", "8l", 0, 0.2518, 0.3896]], "relaxed_in": "r²SCAN+rVV10", "starting_structure": "a calculated one, made by putting other elements into a structure from the Materials Project or the Crystallography Open Database and relaxing it with the learned potential PET-OMat"}, "ground_state": {"method": "r²SCAN+rVV10", "program": "our DFT code", "energy_above_hull_meV_per_atom": 0, "magnetic_order": "none"}, "run_times": {"this_property": ["Our DFT code, r²SCAN+rVV10 single point with Bader charges (9 atoms, 405 k-points): 13 s on 16 vCPUs (Intel Xeon)."]}}